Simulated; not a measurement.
{"what": "The passage of one Au atom through monolayer h-BN with no defect, at 6% biaxial tension.", "series": ["Metals through monolayer h-BN with no defect, at 6% biaxial tension (the metal changes)", "Au through monolayer h-BN with no defect, under biaxial tension (the strain changes)"], "method": "Plane-wave PAW DFT in our DFT code, with a smooth cutoff about 510 eV, Gaussian smearing of 0.01 eV, a dipole correction and a search for lower electronic states at each minimum and top. Structures, and every value that names no other method, are from r²SCAN+rVV10 on Γ alone, at its own lattice constant. The values of HSE06+rVV10, rev-vdW-DF2, RPBE are single points at those structures, and not their own minima or saddles. HSE06's rVV10 has our DFT code's own fitted damping. RPBE has no dispersion. The periodic cell is neutral, with one guest, and the sheet free-standing, with no substrate, metal film or field. Energies are static, with no zero-point or thermal terms, and with collinear spin and no spin–orbit coupling.", "search": "The learned potential PET-MAD-S 1.6 proposed the structures: it dropped the atom on up to ten spots of each face (or of one, where they're alike) and put it at 16 random places in the sheet, all within 2.3 Å of the cell's middle, and relaxed 7 ways through, of which 3 had their minima relaxed in DFT. The minima and tops given here were then relaxed in r²SCAN+rVV10, with every atom free and the cell fixed, the tops by a climbing elastic band. The atom was also dropped on any of the usual sites that those lacked in r²SCAN+rVV10 itself. The path is the lowest over all those hops, which may be joined through copies by symmetry. Hops that looked far lower than the highest weren't climbed. No path was tried on which the atom stays behind in place of one of the sheet's, so a lower route may exist.", "lab_check": "The barriers are unchecked, as we found no measured one for a metal's passage through a known opening. Against related measurements, mostly on supported sheets or bulk crystals, r²SCAN+rVV10 missed two of our marks. Taking a top under the free atom's energy plus 0.3 eV as passable, it gave 4 of 5 reported outcomes (3 of them inferred with DFT's help), but not the only one that was blocked, Au at bilayer silica. For K on graphene it gave a binding 46% (0.46 eV) stronger, and a height just over 7% lower, than those on graphite, against marks of 25% and 7%. It met our marks on 6 bond lengths in graphene's holes (1.2% off on average; 4 are EXAFS fits of N-doped carbon powders) and on adatoms' sites and magnetism (5 of 6 right, but not Co's site).", "known_errors": "The search can miss a lower path or minimum. A second one, with other random starts and twice the effort, moved 5 of 58 random cases' barriers by over 0.1 eV: one down by 0.4 eV (53%), and four up by 8 to 14%. Another learned potential led DFT to a barrier over 0.1 eV lower in 2 of 27 (by 4 to 5%), and to such a deeper minimum in 1 of 28 (by 7% of its binding). Cells about twice as large moved 10 barriers by 0.05 eV on average (1.5% of their mean, but 45% of the smallest), and their binding energies by up to 7%, though the cases that depend most on the k-mesh weren't among them. In 4 cases VASP, on the same structures, differed by up to 0.02 eV in the barrier (at most 8%) and up to 0.13 eV in the binding energy (29% of that one).", "definitions": "A minimum counts if the guest has pulled none of the sheet's atoms from its place, or else only where no other was found. A landing is the lowest such one that an atom dropped from that side relaxed into, which can lie within the sheet, or at which the proposed paths stopped at over 0.5 Å from the middle on that side, if the way from there has the same top. A barrier is the path's top over that landing, so it leaves out the energy to get away again afterwards. The binding energy is the free atom's and the empty sheet's, less that of the deepest minimum that counts, which needn't lie on the path. A height is over the sheet's middle plane, as that lies about the atom. The solid metal is fcc Au.", "empty_sheet": {"cell": "B36N36", "unstrained_lattice_constant_A": 2.499, "faces_are_alike": true, "widest_straight_channel_radius_to_the_nuclei_A": 1.53, "buckling_A": 0.0, "cell_moment_muB": {"r²SCAN+rVV10": 0.0, "HSE06+rVV10": 0.0, "rev-vdW-DF2": 0.0, "RPBE": 0.0}, "highest_filled_and_lowest_empty_level_from_the_upper_vacuum_eV": {"r²SCAN+rVV10": [-6.24, -1.36], "HSE06+rVV10": [-6.78, -1.17]}}, "free_atom_moment_muB": {"r²SCAN+rVV10": 1.0, "HSE06+rVV10": 1.0, "rev-vdW-DF2": 1.0, "RPBE": 1.0}, "energies": {"barrier_from_above_eV": {"r²SCAN+rVV10": 5.61, "HSE06+rVV10": 5.65, "rev-vdW-DF2": 5.71, "RPBE": 6.0}, "binding_energy_eV": {"r²SCAN+rVV10": 0.67, "HSE06+rVV10": 0.43, "rev-vdW-DF2": 0.48, "RPBE": -0.1}, "top_over_the_free_atom_eV": {"r²SCAN+rVV10": 4.94, "HSE06+rVV10": 5.23, "rev-vdW-DF2": 5.24, "RPBE": 6.1}, "deepest_minimum_over_the_solid_metal_eV": {"r²SCAN+rVV10": 3.15}, "top_over_the_solid_metal_eV": {"r²SCAN+rVV10": 8.75}}, "agreement": {"barrier_from_above": "The 4 functionals span 0.39 eV (7% of r²SCAN+rVV10's value), and agree on the sign.", "binding_energy": "The 4 functionals span 0.77 eV (115% of r²SCAN+rVV10's value), and differ in sign.", "top_over_the_free_atom": "The 4 functionals span 1.16 eV (23% of r²SCAN+rVV10's value), and agree on the sign."}, "rates": {"about": "log₁₀ of the passages a second of an atom at the upper landing, by Arrhenius's law with an assumed, and not calculated, attempt frequency of 10¹³ per second. It leaves out getting away on the far side, and the atom's leaving by easier ways.", "at_100_C": {"r²SCAN+rVV10": -62.8, "HSE06+rVV10": -63.3, "rev-vdW-DF2": -64.1, "RPBE": -68.0, "spread_in_decades": 5.3}, "at_400_C": {"r²SCAN+rVV10": -29.0, "HSE06+rVV10": -29.3, "rev-vdW-DF2": -29.7, "RPBE": -31.9, "spread_in_decades": 2.9}}, "landing_from_above": {"height_A": 2.32, "nearest_neighbours_A": {"N": [2.33]}, "guest_hirshfeld_moment_muB": 0.8, "guest_bader_charge_e": -0.13, "largest_move_of_a_sheet_atom_A": 0.03, "cell_moment_muB": {"r²SCAN+rVV10": 1.0, "HSE06+rVV10": 1.0, "rev-vdW-DF2": 1.0, "RPBE": 1.0}, "highest_filled_and_lowest_empty_level_from_the_upper_vacuum_eV": {"r²SCAN+rVV10": [-5.24, -3.74], "HSE06+rVV10": [-5.25, -3.35]}}, "top_of_the_path": {"height_A": 1.24, "nearest_neighbours_A": {"B": [2.08, 2.18], "N": [2.16, 2.19]}, "guest_hirshfeld_moment_muB": 0.39, "guest_bader_charge_e": 0.02, "sheet_bonds_opened": ["B–N from 1.53 to 2.84 Å", "B–N from 1.53 to 3.04 Å"], "largest_move_of_a_sheet_atom_A": 1.58, "cell_moment_muB": {"r²SCAN+rVV10": 1.0, "HSE06+rVV10": 1.0, "rev-vdW-DF2": 1.0, "RPBE": 1.0}, "highest_filled_and_lowest_empty_level_from_the_upper_vacuum_eV": {"r²SCAN+rVV10": [-4.18, -3.17], "HSE06+rVV10": [-4.55, -2.91]}, "energy_of_bending_the_sheet_alone_eV": 7.87}, "path": {"about": "From above to below, in r²SCAN+rVV10. Energies count from the landing from above, and the images' include the smearing's entropy.", "steps": [{"minimum_eV": 0.0, "height_A": 2.32, "nearest_neighbours_A": {"N": [2.33]}}, {"hop": "climbed", "top_eV": 5.61, "images_height_A": [2.32, 2.31, 2.31, 2.31, 2.3, 2.05, 1.76, 1.24, 0.68], "images_eV": [0.0, 0.04, 0.04, 0.0, 0.14, 1.63, 4.32, 5.61, 5.39], "images_cell_moment_muB": [1.0, 1.0, 1.0, 1.0, 1.0, 1.0, 1.0, 1.0, 1.0]}, {"minimum_eV": 5.39, "height_A": 0.68, "nearest_neighbours_A": {"B": [1.96, 2.17], "N": [2.04, 2.07]}}, {"hop": "climbed", "top_eV": 5.58, "images_height_A": [0.68, -0.21, -1.22, -1.61, -1.87, -2.27, -2.3, -2.34, -2.32], "images_eV": [5.39, 5.58, 4.74, 3.93, 1.56, 0.04, 0.04, 0.07, 0.0], "images_cell_moment_muB": [1.0, 1.0, 1.0, 1.0, 1.0, 1.0, 1.0, 1.0, 1.0]}, {"minimum_eV": 0.0, "height_A": -2.32, "nearest_neighbours_A": {"N": [2.33]}}], "higher_paths_tops_eV": [6.02, 6.08]}, "structures": {"about": "Cartesian positions in Å, from r²SCAN+rVV10, of the guest and of 24 of the sheet's atoms about its way.", "cell": [[15.896, 0.0, 0.0], [-7.948, 13.767, 0.0], [0.0, 0.0, 14.0]], "empty": ["B 0.00 1.53 0.00", "N 1.32 0.76 0.00", "B -1.32 3.82 0.00", "N 0.00 3.06 0.00", "B 2.65 -3.06 0.00", "B 1.32 -0.76 0.00", "N 2.65 -1.53 0.00", "B 2.65 1.53 0.00", "N 3.97 0.76 0.00", "B 1.32 3.82 0.00", "N 2.65 3.06 0.00", "B 3.97 -0.76 0.00", "N -3.97 0.76 0.00", "B -2.65 -3.06 0.00", "N -1.32 -3.82 0.00", "B -3.97 -0.76 0.00", "N -2.65 -1.53 0.00", "B -2.65 1.53 0.00", "N -1.32 0.76 0.00", "N -2.65 3.06 0.00", "B 0.00 -3.06 0.00", "N 1.32 -3.82 0.00", "B -1.32 -0.76 0.00", "N 0.00 -1.53 0.00"], "landing_from_above": ["Au 0.00 3.05 2.32", "B 0.00 1.50 0.02", "N 1.33 0.76 0.00", "B -1.35 3.84 0.02", "N 0.00 3.06 -0.01", "B 2.65 -3.06 0.00", "B 1.33 -0.77 0.00", "N 2.65 -1.53 0.00", "B 2.65 1.53 0.00", "N 3.97 0.76 0.00", "B 1.35 3.84 0.02", "N 2.66 3.06 0.00", "B 3.97 -0.77 0.00", "N -3.97 0.76 0.00", "B -2.65 -3.06 0.00", "N -1.32 -3.83 0.00", "B -3.97 -0.77 0.00", "N -2.65 -1.53 0.00", "B -2.65 1.53 0.00", "N -1.33 0.76 0.00", "N -2.66 3.06 0.00", "B 0.00 -3.06 0.00", "N 1.32 -3.83 0.00", "B -1.33 -0.77 0.00", "N 0.00 -1.53 0.00"], "top_of_the_path": ["Au 0.11 0.26 1.51", "B 0.60 2.17 0.87", "N 1.78 1.61 1.25", "B -1.31 3.87 0.09", "N 0.12 3.32 0.24", "B 2.62 -3.15 -0.02", "B 1.18 -1.23 0.33", "N 2.59 -1.62 0.11", "B 2.89 1.81 0.39", "N 4.01 0.82 0.12", "B 1.45 4.03 -0.01", "N 2.78 3.26 -0.08", "B 3.93 -0.74 0.12", "N -4.06 0.70 -0.03", "B -2.73 -3.16 -0.12", "N -1.39 -3.94 -0.13", "B -4.06 -0.84 -0.07", "N -2.78 -1.68 -0.11", "B -2.70 1.40 0.08", "N -1.57 0.50 0.13", "N -2.61 3.02 0.08", "B -0.07 -3.24 -0.14", "N 1.30 -3.93 -0.08", "B -1.51 -0.93 -0.03", "N -0.11 -1.77 -0.12"]}, "run_times": ["relaxation with r²SCAN+rVV10 in our DFT code (2 atoms): 4 s on 8 vCPUs (AMD EPYC).", "starting structures, relaxed by the learned potential PET-MAD-S 1.6 (72 atoms): 60 s on 4 vCPUs (AMD EPYC).", "r²SCAN+rVV10 relaxations in our DFT code, with searches for lower electronic states, 9 runs (72 to 73 atoms): 38 to 222 s each on 16 vCPUs (AMD EPYC, Intel Xeon).", "a search for resting places and paths, by the learned potential PET-MAD-S 1.6 (73 atoms): 1,099 s on 8 vCPUs (AMD EPYC).", "r²SCAN+rVV10 climbing elastic band in our DFT code, with a search for lower electronic states at its top, 4 runs (73 atoms): 793 to 2,098 s each on 16 vCPUs (Intel Xeon).", "single points in our DFT code, with searches for lower electronic states, by r²SCAN+rVV10, rev-vdW-DF2, RPBE, 4 runs (1 to 73 atoms): 49 to 356 s each on 16 vCPUs (AMD EPYC, Intel Xeon).", "HSE06+rVV10 single point in our DFT code, started from r²SCAN+rVV10's, with searches for lower electronic states, 2 runs (73 atoms): 22 to 36 s each on one H100.", "single points in our DFT code, with searches for lower electronic states, by r²SCAN+rVV10 (72 atoms): 72 s on 16 vCPUs (AMD EPYC).", "HSE06+rVV10 single point in our DFT code, started from r²SCAN+rVV10's, with searches for lower electronic states, 2 runs (1 to 72 atoms): 19 to 25 s each on one H200.", "r²SCAN+rVV10 relaxation of the solid metal in our DFT code (1 atoms): 14 s on 8 vCPUs (AMD EPYC)."]}